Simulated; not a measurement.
{"series": "addition to dangling bonds, as the crystal changes (reaction: GeH₂(g) → GeH₂*; face: (001)-2×1; cover of the other sites: H; site: the two atoms of one dimer)", "what_changes": "the crystal", "about": "These values are gathered from the members' own records, and the series may have further members that aren't given here. A pair of members is compared in the methods that have both. The methods disagree on it if two put it in opposite orders, each by more than any stated margin, and it's otherwise too close to tell if one is within that margin. Signs are counted likewise. A percentage is null where the mean size is within the margin. Agreement between methods doesn't show that they're right.", "quantities": [{"quantity": "the reaction energy, in eV", "methods_and_checks": ["Plane-wave PAW DFT on slabs in the DFT code, with no zero-point terms. A learned potential proposed the structures, r²SCAN+rVV10 converged them, and any other method is a single point on those. This sort of step missed our check against measurements. Against the measured activation energy of acetylene's sticking on Si(001), with zero-point terms added and the lowest of our mechanisms, r²SCAN+rVV10 was 0.50 eV too low (311% of its size). On the same structures the error was 0.48 eV (302%) in HSE06-D3(BJ), 0.41 eV (255%) in rev-vdW-DF2, 0.01 eV (6%) in RPBE. An apparent activation energy of sticking is only a rough measure of the saddle's energy from the gas. RPBE has no dispersion term, so can put a state that dispersion binds, as it does a large adsorbed molecule, far too high. The methods' agreement is therefore also counted without it. A value “on a cluster” is a hybrid's on the slab, corrected to the named method on a cluster that is cut from it, and so isn't independent of that hybrid's."], "members": [{"member": "Ge, at the two atoms of one dimer (bare Ge and bare Ge)", "r²SCAN+rVV10": -2.72, "HSE06-D3(BJ)": -2.67, "rev-vdW-DF2": -2.15, "RPBE": -1.77, "ωB97M-V on a cluster": -2.41}, {"member": "Si, at the two atoms of one dimer (bare Si and bare Si)", "r²SCAN+rVV10": -3.23, "CCSD(T) on a cluster": -2.99, "HSE06-D3(BJ)": -3.18, "rev-vdW-DF2": -2.78, "RPBE": -2.4, "ωB97M-V on a cluster": -2.91}], "agreement": {"margin": 0.03, "all methods but RPBE and ωB97M-V on a cluster and CCSD(T) on a cluster": {"on_each_member's_sign": {"agree": 2, "disagree": 0}, "on_each_pair's_order": {"agree": 1, "disagree": 0}}, "all methods": {"on_each_member's_sign": {"agree": 2, "disagree": 0}, "on_each_pair's_order": {"agree": 1, "disagree": 0}}, "HSE06-D3(BJ) against r²SCAN+rVV10": {"on_each_member's_sign": {"agree": 2, "disagree": 0}, "on_each_pair's_order": {"agree": 1, "disagree": 0}, "mean_difference": 0.05, "mean_absolute_difference_as_percent_of_the_mean_size": 1.7, "mean_absolute_difference_in_changes_between_members_as_percent_of_their_mean_size": 0.0}, "rev-vdW-DF2 against r²SCAN+rVV10": {"on_each_member's_sign": {"agree": 2, "disagree": 0}, "on_each_pair's_order": {"agree": 1, "disagree": 0}, "mean_difference": 0.51, "mean_absolute_difference_as_percent_of_the_mean_size": 17.1, "mean_absolute_difference_in_changes_between_members_as_percent_of_their_mean_size": 23.5}, "RPBE against r²SCAN+rVV10": {"on_each_member's_sign": {"agree": 2, "disagree": 0}, "on_each_pair's_order": {"agree": 1, "disagree": 0}, "mean_difference": 0.89, "mean_absolute_difference_as_percent_of_the_mean_size": 29.9, "mean_absolute_difference_in_changes_between_members_as_percent_of_their_mean_size": 23.5}, "ωB97M-V on a cluster against r²SCAN+rVV10": {"on_each_member's_sign": {"agree": 2, "disagree": 0}, "on_each_pair's_order": {"agree": 1, "disagree": 0}, "mean_difference": 0.315, "mean_absolute_difference_as_percent_of_the_mean_size": 10.6, "mean_absolute_difference_in_changes_between_members_as_percent_of_their_mean_size": 2.0}}}]}